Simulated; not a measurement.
{"formula": "Ba3MoO6", "space_group": "C2/m", "property": "surface energy and band edges", "of": {"face": "(0 0 1)", "terminations": ["half a plane of O, with Ba at 0.39 Å beneath it as cut", "half a plane of O, with Ba at 1.05 Å beneath it as cut"]}, "method": {"name": "r²SCAN on a slab", "program": "dft"}, "notes": ["The cut leaves half of one plane on each side, and a face that ends in a whole plane can have very different values.", "The cut breaks 15.6 Ba–O (2.58 to 3.14 Å) and 1.6 Mo–O (1.93 Å) bonds per nm², for the two new faces together.", "The slab's two sides differ, so its energy and stress are their means, and any pair of numbers is in the order of the terminations.", "The slab is bare and stoichiometric. A learned potential (PET-OMat) chose its cut.", "The remaining notes are on the crystal's structure and ground state.", "The gap in r²SCAN is typically 20 to 30% too narrow, by our tests."], "caution": "Some of these results are doubtful; see the notes after them.", "structure": {"cell": {"a": 10.503, "b": 6.09, "c": 6.315, "beta": 123.38}, "sites": [["Ba", "2a", 0, 0, 0], ["Ba", "4i", 0.243, 0, 0.7273], ["Mo", "2d", 0, 0.5, 0.5], ["O", "4i", 0.2956, 0, 0.1995], ["O", "8j", 0.0588, 0.277, 0.3523]], "relaxed_in": "r²SCAN", "starting_structure": "a calculated one from the Alexandria database", "slab": {"atoms": 80, "thickness_A": 21.1, "surface_cell": {"a": 6.07, "b": 10.54, "gamma": 90.2}}}, "values": {"mean_surface_energy_J_per_m2": null, "ionisation_energy_eV": null, "electron_affinity_eV": null}, "ground_state": {"method": "r²SCAN", "program": "dft", "energy_above_hull_meV_per_atom": 26, "magnetic_order": "none"}, "notes_on_the_results": {"notes": ["As cut, the slab has an electric field inside, from a polar cut or from charge that passes between its sides, and it wasn't relaxed. Another termination of this face needn't have one. Such a field tilts a slab's levels, and makes its energy depend on its thickness. So its figures are unreliable, and none is given as a value."], "on_the_method": {"known_error": "None applies, since it gives no value."}}, "run_times": {"this_property": ["The learned potential PET-OMat, first guess at the structure, which DFT may not use (10 atoms): 8 s on 4 vCPUs (Intel Xeon).", "The learned potential PET-OMat, screening and relaxations of candidate slabs, 4 runs (at most 128 atoms): from 1.8 min (1 face) to 6.9 min (13 faces) on 16 vCPUs (Intel Xeon), summing to 14 min.", "r²SCAN single point, 10 runs: from 17 s (30 atoms, 16 k-points, cell with vacuum) to 5.9 min (80 atoms, 54 k-points, cell with vacuum) on 16 vCPUs (AMD EPYC), summing to 11 min.", "r²SCAN single point, 5 runs: from 8 s (10 atoms, 96 k-points) to 21 s (30 atoms, 4 k-points, cell with vacuum) on 4 vCPUs (AMD EPYC), summing to 70 s.", "r²SCAN relaxation in a fixed cell, 5 runs (cell with vacuum): from 18 s (30 atoms, 9 k-points, 7 steps) to 43 s (50 atoms, 9 k-points, 10 steps) on 16 vCPUs (AMD EPYC), summing to 2.7 min.", "r²SCAN single point with band energies, 2 runs (50 atoms, 16 k-points, bands at 20 k-points, cell with vacuum): 55 to 60 s each on 16 vCPUs (AMD EPYC).", "r²SCAN single point with band energies, 2 runs (10 atoms, bands at 1 k-point): 5 s (48 k-points) and 6 s (60 k-points) on 4 vCPUs (AMD EPYC).", "HSE06 single point with band energies (10 atoms, 60 k-points, bands at 5 k-points): 18 s on 16 vCPUs (AMD EPYC).", "HSE06 single point, 2 runs (30 atoms, 4 k-points, cell with vacuum): 3.1 to 4.1 min each on 16 vCPUs (AMD EPYC).", "Together these used 10 vCPU-hours.", "These runs were for 4 cuts of its faces together."]}}